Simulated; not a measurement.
{"formula": "Mg3ZnO4", "space_group": "Pm-3m", "property": "quasiparticle band gap", "method": {"name": "G₀W₀ from r²SCAN with the DFT code's correction for the incomplete basis and the self-energy's off-diagonal terms, without phonons or spin–orbit coupling, but for the values that name the coupling", "program": "The DFT code, with the basis correction and the off-diagonal terms from", "known_error": "In our tests on 8 compounds of Zn, G₀W₀ from r²SCAN with the basis correction and the self-energy's diagonal alone missed 4 measured band gaps by 0.3 eV on average (by 11% in the median) and by 0.6 at worst, and was too wide in 3 and too narrow in 1. It lay from 0.13 eV below to 1.20 eV above the 4 measured optical gaps, which excitons can lower, and differed from them by 18% in the median. Spin–orbit coupling was included in those tests. This record also has the off-diagonal terms, which usually narrow the gaps of Zn's oxides. With them and with spin–orbit coupling, in 3 compounds of Zn, G₀W₀ from r²SCAN missed 3 measured band gaps by 0.2 eV on average (by 9% in the median) and by 0.3 at worst, and was too wide in 2 and too narrow in 1."}, "notes": ["For the gap with spin–orbit coupling, each band edge is moved as the coupling moves it in r²SCAN.", "Excitons absorb light below this gap: by some tens of meV in a covalent semiconductor, by up to several tenths of an eV in an oxide, and by 1 to 4 eV where molecular ions or separate groups, such as NO₂⁻ or VO₄³⁻, hold them."], "structure": {"cell": {"a": 4.223}, "sites": [["Mg", "3c", 0, 0.5, 0.5], ["Zn", "1a", 0, 0, 0], ["O", "1b", 0.5, 0.5, 0.5], ["O", "3d", 0.5, 0, 0]], "relaxed_in": "r²SCAN", "starting_structure": "a calculated one from the Materials Project"}, "values": {"band_gap_eV": 5.34, "gap_type": "indirect", "valence_top_at": "M", "conduction_bottom_at": "Γ", "least_direct_gap_eV": 6.37, "least_direct_gap_at": "Γ", "numerical_error_eV": 0.25, "quasiparticle_weight_at_valence_top": 0.8, "quasiparticle_weight_at_conduction_bottom": 0.85, "gap_between_the_same_states_in_r²SCAN_eV": 3.05, "gap_between_the_same_states_with_bare_exchange_eV": 13.4, "band_gap_with_spin_orbit_eV": 5.34, "least_direct_gap_with_spin_orbit_eV": 6.36}, "ground_state": {"method": "r²SCAN", "program": "dft", "energy_above_hull_meV_per_atom": 22, "band_gap_eV": 3.05, "magnetic_order": "none"}, "notes_on_the_results": {"notes": ["On 128 k-points, with the screening and the empty bands cut off at 100 eV, G₀W₀'s gap is an unconverged 4.88 eV between the two states that form the edges with the basis correction, but before the bands mix. Extrapolating the mesh, from 32 and 128 points, changes that by −0.01 eV. The DFT code's own correction for the incomplete basis, taken from two further runs on that finer mesh, one without it and one with it and with the program's own choice of bands and screening cutoff, changes it by +0.59 eV. The self-energy's off-diagonal terms, which let the bands mix, are from one more run on that mesh, and change the gap by −0.11 eV. The numerical error is about ±0.25 eV, mostly from the basis. The basis's share of that error isn't measured for this crystal, but is taken as 40% of the correction, and at least 0.25 eV. That of the mixing isn't estimated, and is left out.", "Where r²SCAN mixes Zn's filled 3d levels into the valence top, the off-diagonal terms can undo part of that and raise the top, though no second code has checked by how much.", "The weights Z, the gaps between the same states and any remark on the bands' order are for the states before they mix.", "The compact d levels of Zn converge very slowly with the basis in GW, so where they form a band edge, the gap rests on the DFT code's correction for that basis, and may be off by a few tenths of an eV. Its accuracy isn't established for Zn, where the error may be larger.", "Spin–orbit coupling changes r²SCAN's gap by under 0.02 eV.", "The quasiparticle equation is linearised, but for the off-diagonal terms' effect, which is the difference between its roots with and without them. The weights Z are from the runs without the basis correction.", "The DFT code gives the quasiparticle levels and their correction for the basis, and our own scripts extrapolate them in k-points and interpolate them onto a denser mesh of k-points."]}, "run_times": {"this_property": ["G₀W₀@r²SCAN quasiparticle energies with their ground state, 2 runs (8 atoms, 204 bands, 100 eV screening cutoff): 6 s (32 k-points) and 11 s (128 k-points) on 4 vCPUs (Intel Xeon).", "r²SCAN single point with band energies, 2 runs (8 atoms, 128 k-points): 2 s (bands at 10 k-points) and 6 s (bands at 1 k-point) on 4 vCPUs.", "G₀W₀@r²SCAN quasiparticle energies without the basis correction, with their ground state (8 atoms, 128 k-points, 204 bands, 100 eV screening cutoff): 74 s on 4 vCPUs (Intel Xeon).", "G₀W₀@r²SCAN quasiparticle energies with the basis correction, with their ground state (8 atoms, 128 k-points, 153 bands, 100 eV screening cutoff): 80 s on 4 vCPUs (Intel Xeon).", "G₀W₀@r²SCAN quasiparticle energies with the basis correction and off-diagonal terms, with their ground state (8 atoms, 128 k-points, 153 bands, 100 eV screening cutoff): 35 s on 4 vCPUs (Intel Xeon).", "r²SCAN+SOC single point with band energies (8 atoms, 128 k-points, with a search for the band edges over many further k-points): 5 s on 4 vCPUs (AMD EPYC 9R45).", "Together these used 15 vCPU-minutes."]}}